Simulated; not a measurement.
{"formula": "Mn2PuO6", "space_group": "Pnnm", "property": "relaxed structure and formation energy", "method": {"name": "r²SCAN+U (U = 1.7 eV on Mn and 1 eV on Pu)", "program": "dft", "known_error": "On 18 oxides and halides of Np and Pu in our tests, each left out of the fit of its elements' energies, it missed measured formation enthalpies by 0.04 eV per atom on average, but, partly against estimated enthalpies, it put some halides 0.05 to 0.27 too low."}, "notes": ["A learned potential took the relaxation's first steps, and DFT finished it. No distortion of lower symmetry was looked for, except any that an order of spins or orbitals brings, so the crystal may be unstable against one.", "The values with spin–orbit coupling rest on a further run, with no atom moved and the spins started along c. All the others leave it out.", "The hull is built from a list of measured and predicted phases of these elements, in the same method. Most of those were relaxed by a learned potential and then loosely by DFT, which in a few left the potential's cell as it was.", "The energies of the metals with a U, and of O₂, F₂ and Cl₂, each have a shift that is fitted to measured formation enthalpies.", "The density takes Pu's mass number as 244.", "A label such as O1 counts that element's sites, in the structure's order.", "The formation energy is relative to Mn's fitted energy, Pu's fitted energy and O₂'s fitted energy.", "Our list of phases has no other structure of this formula, so none was compared.", "The moments on plutonium are the spins alone, without the orbital moment, which opposes the spin and is usually as large or larger. The real moments on plutonium, and their order, may be quite different, or they may vanish.", "Plutonium has no stable isotope, so this crystal is radioactive.", "The formation energy isn't corrected for spin–orbit coupling.", "In our tests on oxides, the gap in r²SCAN with a U missed measured ones by 0.5 eV on average, and was about as often too wide as too narrow.", "r²SCAN+U can choose the wrong magnetic order, or give one to a crystal that really has none."], "caution": "Some of these results are doubtful; see the notes after them.", "structure": {"cell": {"a": 4.729, "b": 5.086, "c": 9.22}, "sites": [["Mn", "4e", 0, 0, 0.2016], ["Pu", "2c", 0, 0.5, 0], ["O", "4g", 0.2035, 0.1875, 0], ["O", "8h", 0.2281, 0.6952, 0.176]], "relaxed_in": "r²SCAN+U (U = 1.7 eV on Mn and 1 eV on Pu)", "before_relaxation": {"source": "a calculated one from the Alexandria database", "space_group": "Pnnm", "cell": {"a": 4.813, "b": 5.194, "c": 9.217}, "sites": [["Mn", "4e", 0, 0, 0.1963], ["Pu", "2c", 0, 0.5, 0], ["O", "4g", 0.2044, 0.1852, 0], ["O", "8h", 0.2266, 0.6855, 0.1712]]}}, "values": {"formation_energy_eV_per_atom": -2.195, "energy_above_hull_meV_per_atom": 233, "band_gap_eV": 0.19, "gap_is_direct": true, "least_direct_gap_eV": 0.19, "density_g_per_cm3": 6.74, "volume_Å3_per_atom": 12.32, "magnetic_order": "ferromagnetic", "kind_of_order_is_decided_in_this_method": true, "net_moment_μB_per_formula_unit": 10.0, "band_gap_with_spin_orbit_eV": 0.23, "dimensions_of_bonding": 3, "is_polar": false, "nearest_neighbours_Å": {"Pu–O": 1.86, "Mn–O": 1.9}, "neighbours": {"Mn": "6 O (2 at 1.90, 2 at 1.98 and 2 at 2.30 Å) [MnO₆ octahedron, uneven bonds, angles 72 to 110°]", "Pu": "6 O (2 at 1.86 and 4 at 2.19 Å, the nearest two 180° apart) [PuO₆ octahedron, uneven bonds, angles 82 to 98°]", "O1": "1 Pu at 1.86 Å and 2 Mn at 2.30 Å", "O2": "2 Mn at 1.90 and 1.98 Å (135° apart) and 1 Pu at 2.19 Å"}, "shortest_distances_of_other_pairs_Å": {"Mn–Pu": 3.15, "Mn–Mn": 3.59}, "lowest_mixture_of_other_formulas": [{"formula": "MnO2", "space_group": "P4_2/mnm", "share_of_atoms": 0.667, "formation_energy_eV_per_atom": -1.836, "structure_is_from": "the Materials Project"}, {"formula": "PuO2", "space_group": "Fm-3m", "share_of_atoms": 0.333, "formation_energy_eV_per_atom": -3.613, "structure_is_from": "the Materials Project"}], "energy_above_that_mixture_meV_per_atom": 233}, "notes_on_the_results": {"notes": ["Through its 6 O, Mn shares edges with 1 Mn and 2 Pu, and corners with 4 Mn (Mn–O–Mn 135°) and 2 Pu. Through its 6 O, Pu shares edges with 4 Mn, and corners with 4 Mn.", "Occupations of the d and f shells' natural orbitals, out of 1 for each spin, with U = 1.7 eV on Mn and 1 eV on Pu: Mn, majority 0.99 × 2, 0.98, 0.95, 0.54 and minority 0.22, 0.13, 0.09, 0.07, 0.06; Pu, majority 0.99, 0.98, 0.62, 0.35 × 2, 0.27, 0.26 and minority 0.45, 0.20, 0.19, 0.13, 0.11, 0.04, 0.01. These 5f orbitals are found without spin–orbit coupling, which would mix them, so the real states are combinations of them.", "The electrons with a U may settle in several states, and this is the lowest that a search found in this cell.", "The band gap is direct, at Γ. Both edges of the gap belong to the majority spin.", "Spin–orbit coupling changes the gap by at most a third, and on average narrows the direct gaps by under a third of the least one, so the bands are taken not to be inverted by it."]}, "run_times": {"relaxation_and_ground_state": ["The learned potential PET-OMat, first guess at the structure, which DFT may not use (18 atoms): 8 s on 4 vCPUs (AMD EPYC).", "r²SCAN+U single point, 10 runs (18 atoms, spin-polarised): from 32 s (24 k-points, light settings) to 94 s (48 k-points) on 4 vCPUs (Intel Xeon), summing to 10 min.", "r²SCAN+U single point, 23 runs (spin-polarised): from 19 s (18 atoms, 72 k-points, light settings) to 3.2 min (36 atoms, 96 k-points) on 16 vCPUs, summing to 19 min.", "r²SCAN+U search for the lowest filling of the orbitals, 3 runs (spin-polarised, light settings): from 31 s (18 atoms, 18 k-points) to 1.7 min (36 atoms, 9 k-points) on 4 vCPUs (Intel Xeon), summing to 3.0 min.", "r²SCAN+U relaxation, 7 runs (spin-polarised): from 2.4 min (36 atoms, 96 k-points, 2 steps) to 15 min (36 atoms, 48 k-points, 9 steps) on 16 vCPUs, summing to 56 min.", "r²SCAN+U single point with band energies, 3 runs (18 atoms, spin-polarised): from 23 s (72 k-points, bands at 16 k-points) to 91 s (180 k-points, bands at 135 k-points) on 16 vCPUs (Intel Xeon), summing to 2.6 min.", "r²SCAN+U+SOC single point with band energies, 2 runs (18 atoms, 72 k-points): 3.6 min (bands at 16 k-points) and 12 min (with a search for the band edges over many further k-points) on 16 vCPUs (Intel Xeon).", "Together these used 26 vCPU-hours."]}}